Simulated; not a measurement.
{"formula": "CaNb3O8", "space_group": "Cm", "property": "plasma frequency and Fermi velocity", "method": {"name": "r²SCAN", "program": "The DFT code and BoltzTraP2 26.3.1", "known_error": "In our tests on 28 metals, its plasma frequencies missed the measured ones by 13% in the median and were mostly too high, most of all in the magnets Fe and FeSn, at 1.7 and 2.6 times the measured."}, "notes": ["BoltzTraP2 interpolated the bands from 896 irreducible k-points. The sums over the Fermi surface are at 300 K, without spin–orbit coupling. The plasma frequency is Drude's, unscreened. All electrons are taken to have one mean free path λ, which isn't calculated. Correlations that make electrons heavier are left out.", "These are the figures of the magnetic order that is given, and can change much with that order.", "The remaining notes are on the crystal's structure and ground state.", "Without a U, r²SCAN can turn an insulating oxide or halide with moments into a metal.", "r²SCAN can give a metal moments that are too large, or that the real one lacks, and can choose the wrong order."], "caution": "Some of these results are doubtful; see the notes after them.", "values": {"plasma_frequency_eV": 0.44, "rms_fermi_velocity_1e5_m_per_s": 1.22, "resistivity_times_mean_free_path_1e-16_ohm_m2": 348, "lowest_plasma_frequency_eV": 0.1, "highest_plasma_frequency_eV": 0.73, "resistivity_times_mean_free_path_along_best_axis_1e-16_ohm_m2": 135, "resistivity_times_mean_free_path_along_worst_axis_1e-16_ohm_m2": null, "spin_polarisation_of_current_percent": 12}, "structure": {"cell": {"a": 13.183, "b": 3.917, "c": 6.931, "beta": 105.27}, "sites": [["Ca", "2a", 0, 0, 0], ["Nb", "2a", 0.0973, 0, 0.5838], ["Nb", "2a", 0.2967, 0, 0.0075], ["Nb", "2a", 0.3896, 0, 0.5821], ["O", "2a", 0.0719, 0, 0.3218], ["O", "2a", 0.1514, 0, 0.914], ["O", "2a", 0.2503, 0, 0.6389], ["O", "2a", 0.3388, 0, 0.2988], ["O", "2a", 0.4255, 0, 0.9027], ["O", "2a", 0.5555, 0, 0.6101], ["O", "2a", 0.8161, 0, 0.0097], ["O", "2a", 0.937, 0, 0.62]], "relaxed_in": "r²SCAN", "starting_structure": "a calculated one from the Alexandria database"}, "ground_state": {"method": "r²SCAN", "program": "dft", "energy_above_hull_meV_per_atom": 97, "magnetic_order": "ferromagnetic", "kind_of_order_is_decided_in_this_method": false}, "notes_on_the_results": {"notes": ["The plasma frequency is 0.73 eV along b, 0.22 at 5° from c and 0.10 at 5° from the normal to the bc plane, with a root mean square of 0.44.", "The resistivity times λ is 135 × 10⁻¹⁶ Ω m² along b, 1000 at 6° from c and 4600 at 6° from the normal to the bc plane, with a harmonic mean of 348. A product of over 999 isn't given as a value, since it is only rough, and the k-mesh's noise can make it far too low.", "The mean plasma frequency is 0.33 eV for the majority spin and 0.29 eV for the minority spin, which add in squares. In these sums the two spins have 0.04 and 0.03 states per eV and atom, with root-mean-square velocities of 1.21 and 1.24 × 10⁵ m/s. With one relaxation time, the current's spin polarisation is 12%, in favour of the majority spin.", "A plasma frequency under 0.2 eV may be mostly the k-mesh's noise.", "In this method it has few carriers, whose number rests on a slight overlap of the bands, so these figures are only rough.", "The remaining notes are on the crystal's structure and ground state.", "The magnetic order is undecided, since the lowest states are too close to rank with confidence.", "The gap depends on the order: in r²SCAN and on the same k-points, another state, with opposed spins and no net moment, has a gap of 0.26 eV."]}, "run_times": {"this_property": ["r²SCAN single point with band energies, 5 runs (12 atoms, 640 k-points, spin-polarised): from 41 s (bands at 121 k-points) to 78 s (bands at 896 k-points) on 16 vCPUs (AMD EPYC), summing to 4.7 min.", "BoltzTraP2, band interpolation and Boltzmann transport, 3 runs (12 atoms, 4 bands): from 2 s (121 irreducible k-points) to 5 s (896 irreducible k-points) on 4 vCPUs (AMD EPYC), summing to 10 s.", "Together these used 76 vCPU-minutes."]}}